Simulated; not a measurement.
{"formula": "AgInTe2", "space_group": "I-42d", "property": "relaxed structure and ground state", "method": {"name": "MS2", "program": "VASP 6.6.1", "in_general": "The crystal is relaxed with density functional theory in VASP, a plane-wave PAW code, using MS2, a meta-GGA functional, with spin. DFT starts from a learned potential's guess (PET-MAD or PET-OMat) where that lies near the starting structure, and from the starting structure too where the guess goes far. A few collinear magnetic orders are tried wherever a moment survives, and the relaxation keeps the starting symmetry unless such an order lowers it. All this is at 0 K, for perfectly ordered crystals, without zero-point energy, spin–orbit coupling, a Hubbard U or long-range dispersion forces. VASP gives the energies, forces and stresses, and our own optimiser moves the atoms and the cell, with the stress corrected for the finite cutoff. In our tests, runs on one structure settled in states up to 0.17 eV per atom apart, and volumes were up to 8% too small.", "caveats": ["Spin–orbit coupling, which is left out, may narrow or close this gap. In our tests on 257 tellurides, pooled over methods from PBE and r²SCAN to hybrids and G₀W₀, it took 0.2 eV off the gap in the median, and up to 0.6."]}, "structure": {"cell": {"a": 6.439, "c": 12.775}, "sites": [["Ag", "4a", 0, 0, 0], ["In", "4b", 0, 0, 0.5], ["Te", "8d", 0.2424, 0.25, 0.125]], "relaxed_in": "MS2", "starting_structure": "a measured one from the Crystallography Open Database", "before_relaxation": {"space_group": "I-42d", "cell": {"a": 6.467, "c": 12.633}, "sites": [["Ag", "4a", 0, 0, 0], ["In", "4b", 0, 0, 0.5], ["Te", "8d", 0.2618, 0.25, 0.125]]}}, "values": {"volume_Å3_per_atom": 33.1, "density_g_per_cm3": 5.99, "formation_energy_eV_per_atom": -0.24, "band_gap_eV": 0.38, "least_direct_gap_eV": 0.38, "magnetic_order": "none"}, "measured": ["Measured at an unlisted temperature: a = 6.467 Å and c = 12.633 Å (Kasiviswanathan et al., Journal of Materials Science Letters, 1986; COD 1509412). The relaxed volume is 0.2% larger. In the measured cell, the relaxed fractional coordinates put every atom within 0.13 Å of its measured place."], "notes_on_the_results": {"notes": ["Relaxed AgInTe₂: space group I-42d, 8 atoms in the primitive cell, 33.10 Å³ per atom, 5.99 g/cm³", "Neighbours: Ag has 4 Te at 2.75 Å [AgTe₄ tetrahedron]. In has 4 Te at 2.81 Å [InTe₄ tetrahedron]. Te has 2 Ag at 2.75 Å and 2 In at 2.81 Å.", "Formation energy: −0.240 eV per atom, from fcc Ag (space group Fm-3m), tetragonal In (space group I4/mmm) and trigonal Te (space group P3_121).", "Magnetism: no moments survive from a start with parallel spins.", "Band gap (MS2): 0.38 eV, direct, at Γ. Spin–orbit coupling, which is left out, may narrow or close this gap. In our tests on 257 tellurides, pooled over methods from PBE and r²SCAN to hybrids and G₀W₀, it took 0.2 eV off the gap in the median, and up to 0.6."]}, "run_times": {"this_calculation": ["VASP, MS2 single point, 3 runs (8 atoms): from 2.7 min (75 k-points) to 4.8 min (128 k-points) on 4 vCPUs, summing to 10 min.", "The learned potential PET-OMat, finite-difference Hessian to precondition DFT's relaxation (8 atoms): 9 s on 4 vCPUs (AMD EPYC).", "VASP, MS2 relaxation (8 atoms, 32 k-points, 3 steps): 3.1 min on 16 vCPUs (AMD EPYC).", "VASP, MS2 single point with band energies (8 atoms, 75 k-points, bands at 67 k-points): 4.0 min on 16 vCPUs (Intel Xeon).", "Together these used 2.6 vCPU-hours."]}}